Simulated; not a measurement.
{"formula": "SrAgBi", "space_group": "P6_3/mmc", "property": "Seebeck coefficient against doping and temperature", "of": {"carriers": "electrons"}, "method": {"name": "Boltzmann equation at a constant relaxation time, on r²SCAN's bands with spin–orbit coupling and without rVV10", "program": "The DFT code and BoltzTraP2 26.3.1", "known_error": "In our tests on six undoped semimetals at 300 K, it had the wrong sign in four, and missed the measured coefficients by 9 to 177 μV/K. In later tests with the DFT code on ScAs and WSi₂, whose bands overlap by over 1 eV, it had the right signs, and missed their small coefficients by up to 7 μV/K. In our tests on 18 doped crystals with gaps under 1 eV in r²SCAN, it missed 76 measured coefficients by 24 μV/K in the median, and nine in ten by under 100. Our checks add no k-points between the lines that a note describes, so a value can occasionally be off by several times what they show, above all where many bands cross near an edge, as in a supercell."}, "notes": ["Each mass is that of one parabolic band with as many electrons and the same conductivity or Seebeck coefficient. Those are of the electrons alone, and count the undoped crystal's own among them.", "The values without an axis are for grains of all orientations side by side.", "While one sign of carrier conducts, the coefficient depends on how the relaxation time changes with energy, and not on its length. The second set of values has scattering in proportion to the density of states, which in doped crystals missed measurements by more, nearly always falling short, and sometimes had the wrong sign. Among undoped semimetals it had the measured sign in CoSi, NbP, NbAs, TaAs and ScAs, but on r²SCAN's bands not in Fe₂VAl.", "Doping only moves the Fermi level in the static crystal's bands, which is crude at 10²¹ per cm³. Phonon drag and polarons are left out, and whether the crystal can be so doped or so heated isn't calculated."], "caution": "Some of these results are doubtful; see the notes after them.", "structure": {"cell": {"a": 4.879, "c": 8.596}, "sites": [["Sr", "2a", 0, 0, 0], ["Ag", "2c", "1/3", "2/3", 0.25], ["Bi", "2d", "1/3", "2/3", 0.75]], "relaxed_in": "r²SCAN+rVV10", "starting_structure": "a measured one from the Crystallography Open Database"}, "values": {"net_doping_per_cm3": [1e+18, 1e+19, 1e+20, 1e+21], "seebeck_coefficient_microvolt_per_K": {"300 K": [-56, -73, -106, -30], "600 K": [-75, -86, -134, -59], "900 K": [-81, -89, -134, -87]}, "seebeck_coefficient_with_scattering_by_density_of_states_microvolt_per_K": {"300 K": [39, 26, -52, -7], "600 K": [44, 39, -17, -14], "900 K": [41, 38, 10, -21]}, "seebeck_coefficient_by_axis_microvolt_per_K": {"a": {"300 K": [-57, -74, -106, -30], "600 K": [-78, -89, -135, -59], "900 K": [-87, -94, -137, -87]}, "c": {"300 K": [-39, -57, -101, -26], "600 K": [-38, -50, -118, -51], "900 K": [-28, -37, -101, -86]}}, "conductivity_over_relaxation_time_1e18_per_ohm_m_s": {"300 K": [5.8, 6.1, 14, 99], "600 K": [10, 10, 16, 95], "900 K": [15, 15, 20, 89]}, "conductivity_over_relaxation_time_by_axis_1e18_per_ohm_m_s": {"a": {"300 K": [7.9, 8.4, 19, 140], "600 K": [14, 14, 22, 130], "900 K": [20, 20, 27, 120]}, "c": {"300 K": [1.4, 1.5, 3.1, 22], "600 K": [2.6, 2.6, 3.8, 21], "900 K": [4.0, 4.0, 4.7, 19]}}, "undoped_seebeck_coefficient_microvolt_per_K": {"300 K": -53, "600 K": -73, "900 K": -81}, "undoped_seebeck_coefficient_with_scattering_by_density_of_states_microvolt_per_K": {"300 K": 40, "600 K": 45, "900 K": 41}, "undoped_seebeck_coefficient_by_axis_microvolt_per_K": {"a": {"300 K": -55, "600 K": -77, "900 K": -86}, "c": {"300 K": -37, "600 K": -36, "900 K": -27}}, "undoped_conductivity_over_relaxation_time_1e18_per_ohm_m_s": {"300 K": 5.7, "600 K": 10, "900 K": 15}, "undoped_conductivity_over_relaxation_time_by_axis_1e18_per_ohm_m_s": {"a": {"300 K": 7.9, "600 K": 14, "900 K": 20}, "c": {"300 K": 1.4, "600 K": 2.6, "900 K": 4.0}}, "undoped_carriers_of_each_sign_per_cm3": {"300 K": 2.1e+19, "600 K": 4.3e+19, "900 K": 6.9e+19}, "fermi_level_above_the_conduction_band_bottom_eV": {"300 K": [0.02, 0.02, 0.08, 0.33], "600 K": [-0.01, 0.0, 0.06, 0.32], "900 K": [-0.03, -0.02, 0.03, 0.3]}, "conductivity_mass_in_electron_masses": {"300 K": [0.21, 0.21, 0.22, 0.28], "600 K": [0.23, 0.23, 0.23, 0.3], "900 K": [0.25, 0.25, 0.25, 0.32]}, "seebeck_mass_in_electron_masses": {"300 K": [0.98, 0.98, 1.0, 0.99], "600 K": [1.0, 1.0, 1.0, 1.0], "900 K": [1.0, 1.0, 1.0, 1.0]}, "highest_power_factor_over_relaxation_time_1e10_W_per_m_K2_s": {"300 K": 17, "600 K": 45, "900 K": 74}, "doping_at_that_power_factor_per_cm3": {"300 K": 2e+20, "600 K": 3e+20, "900 K": 5e+20}, "seebeck_coefficient_at_that_power_factor_microvolt_per_K": {"300 K": -88, "600 K": -108, "900 K": -116}, "with_a_coefficient_of_at_least_100_microvolt_per_K": {"highest_power_factor_over_relaxation_time_1e10_W_per_m_K2_s": {"300 K": 16}, "doping_at_that_power_factor_per_cm3": {"300 K": 1e+20}, "seebeck_coefficient_at_that_power_factor_microvolt_per_K": {"300 K": -100}}, "overlap_of_these_bands_eV": 0.07}, "ground_state": {"method": "r²SCAN+rVV10", "program": "dft", "energy_above_hull_meV_per_atom": 0, "magnetic_order": "none"}, "notes_on_the_results": {"notes": ["The undoped crystal's own electrons and holes change the coefficient by 10 μV/K or more up to 10²⁰ per cm³ at 300 K, up to 10²⁰ at 600 K and up to 10²⁰ at 900 K, and the second set's often at heavier doping and lower temperature too. Those values hang on the overlap, and on giving electrons and holes the same relaxation time. r²SCAN can close a real gap.", "The bands have an overlap of 0.07 eV, against an overlap of 0.09 eV without spin–orbit coupling. A narrow gap or an overlap can change much with the method, and these results with it.", "Within 0.3 eV of their bottom, the conduction bands have minima at Γ (one valley), at M (3 valleys, 0.01 eV higher) and at a point near k = (0, 0, 0.31) (2 valleys, 0.07 eV higher). Here k is in the reciprocal axes of the conventional cell. Valleys with a barrier of under 15 meV between them count as one. Where two bands cross, the interpolation can make the crossing look like a valley.", "The sums count the calculated bands' states within 1.2 eV of the band edges, with BoltzTraP2's limit on the Fermi function's argument (fd._FD_XMAX) set to 60. For the second set, our script finds the mean squared velocity at each energy in bins of 0.005 meV, on up to eight randomly shifted k-meshes.", "BoltzTraP2 interpolated the bands from 397 k-points that symmetry leaves distinct, and misses further points near the edges by about 3 meV. The crystal's lattice planes lie up to 8.6 Å apart, so each k-point near a band edge was put on a line of 20 across the zone, at right angles to those planes. As a check, the sums were repeated with lines of half as many, and with a Fourier series that is smoother from one line to the next, and on a coarser mesh of the interpolated bands, each time with other random shifts. That changes the given tables of Seebeck coefficients and conductivities by 2% or less, with a coefficient's size taken as at least 86 μV/K and at most 500.", "If the real crystal has a gap, even HSE06 may leave it too narrow or closed, since the structure was relaxed without one, which can move the bonds that set it.", "The undoped values hang on the overlap, and the coefficient above all on the assumption that electrons and holes have the same relaxation time. At 300, 600 and 900 K the two sets disagree even in its sign, so the bands alone don't settle it.", "The highest power factor is sought among the dopings of 10¹⁷ to 10²¹ per cm³ that give the coefficient the carriers' own sign, and leave the Fermi level within 0.5 eV of the overlap. At 300 K its coefficient is under 100 μV/K in size, so the carriers' own conduction of heat would leave a poor thermoelectric.", "The remaining notes are on the crystal's structure and ground state.", "The ground state's bands, in r²SCAN+rVV10, touch or overlap only slightly, and that functional can close a real gap."]}, "run_times": {"this_property": ["r²SCAN single point, 2 runs (6 atoms): 8 s (75 k-points) and 11 s (600 k-points) on 4 vCPUs (AMD EPYC).", "r²SCAN single point with band energies, 3 runs (6 atoms, 320 k-points): from 8 s (bands at 6 k-points) to 14 s (bands at 128 k-points) on 4 vCPUs (AMD EPYC), summing to 33 s.", "r²SCAN single point with band energies (6 atoms, 320 k-points, bands at 349 k-points): 9 s on 16 vCPUs (AMD EPYC).", "r²SCAN+SOC single point with band energies, 4 runs (6 atoms, 405 k-points): from 11 s (bands at 30 k-points) to 31 s (bands at 68 k-points) on 16 vCPUs (AMD EPYC), summing to 76 s.", "r²SCAN+SOC single point with band energies (6 atoms, 405 k-points, bands at 193 k-points): 96 s on 4 vCPUs (Intel Xeon).", "BoltzTraP2, band interpolation and Boltzmann transport, 4 runs (6 atoms, 7 bands): from 24 s to 43 s (both of those: 397 irreducible k-points) on 4 vCPUs (AMD EPYC), summing to 2.3 min.", "BoltzTraP2, band interpolation and search for valleys (6 atoms, 7 bands, 210 irreducible k-points): 12 s on 4 vCPUs (Intel Xeon).", "Together these used 42 vCPU-minutes."]}}